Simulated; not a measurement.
{"formula": "MnCuAu2", "space_group": "P4/mmm", "property": "orbital make-up of the electronic states", "method": {"name": "r²SCAN, with Löwdin's projections of the states", "program": "our DFT code", "known_error": "In our tests on 61 crystals, our DFT code and VASP agreed within 0.05 eV on a centre and 1 point on a share nine times in ten, but another choice of orbitals often changes a share by 10 to 60% of itself, and typically moves a centre by 0.1 eV, or by 0.3 for an early metal's d and 0.7 for a metal's p."}, "notes": ["Our DFT code projects the states on free atoms' orbitals, made orthogonal by Löwdin's method, and our own script averages over energy, so counts and shares are approximate.", "A shell's centre is the mean energy of the middle 80% of its filled states, over all its element's atoms, and its marks are the means around their 10% and 90% points. Its count includes its share of the bonds, so a formally empty shell has one too.", "Energies are from the Fermi level, and states are counted down to −12 eV. A shell may have gaps between its marks, so its centre is a mean and needn't be a level. Weight in a distant band can pull a mark far out, and the centre too.", "Densities of states are of both spins, and are converged to about 5%, except beside narrow peaks and in dips. Those at the Fermi level are averaged over about 0.1 eV, so beside a steep edge they take in its tail.", "These states are calculated without spin–orbit coupling, which would split Au 5d.", "The remaining notes are on the crystal's structure and ground state.", "r²SCAN can give a metal moments that are too large, or that the real one lacks, and can choose the wrong order."], "caution": "Some of these results are doubtful; see the notes after them.", "structure": {"cell": {"a": 3.221, "c": 5.971}, "sites": [["Mn", "1a", 0, 0, 0], ["Cu", "1b", 0, 0, 0.5], ["Au", "2h", 0.5, 0.5, 0.2588]], "relaxed_in": "r²SCAN", "starting_structure": "a calculated one from the Alexandria database"}, "values": {"filled_shells": {"Mn 3d": {"electrons_per_atom": 5.5, "centre_eV": -3.45, "lower_mark_eV": -5.7, "upper_mark_eV": -1.9}, "Cu 3d": {"electrons_per_atom": 9.8, "centre_eV": -2.57, "lower_mark_eV": -4.5, "upper_mark_eV": -1.9}, "Au 5d": {"electrons_per_atom": 9.7, "centre_eV": -5.01, "lower_mark_eV": -6.5, "upper_mark_eV": -2.8}}, "states_at_the_fermi_level_per_eV_per_atom": 0.31, "mean_states_per_eV_per_atom_in_ranges_from_the_fermi_level": {"−1.5 to 0 eV": 0.32, "−0.3 to 0 eV": 0.31, "0 to 0.3 eV": 0.31, "0 to 1.5 eV": 0.42}, "shares_at_the_fermi_level_percent": {"Mn 3d": 21, "Au 5d": 11, "Cu 3d": 6, "the rest": 62}, "states_at_the_fermi_level_per_eV_per_atom_of_its_element": {"Mn 3d": 0.25, "Cu 3d": 0.079, "Au 5d": 0.068}}, "ground_state": {"method": "r²SCAN", "program": "our DFT code", "energy_above_hull_meV_per_atom": 23, "magnetic_order": "ferromagnetic"}, "notes_on_the_results": {"notes": ["Within 1.5 eV of the Fermi level the density of states, per eV and atom and averaged over about 0.1 eV, is highest (0.68) at +1.35 eV. Within 1.5 eV of the Fermi level it is lowest (0.30) at +0.10 eV.", "The rest of the states lies in shells that aren't named, such as most elements' outer s, or in no orbital, as between the atoms. At the Fermi level it is so large that the named shells are a poor description. Most metals' empty p shells aren't projected on, so their neighbours' counts and shares take in part of that weight."]}, "run_times": {"this_property": ["Our DFT code, r²SCAN single point with density of states (4 atoms, 726 k-points, 4,400-point k-mesh for the density of states, spin-polarised): 85 s on 4 vCPUs (Intel Xeon).", "Our DFT code, r²SCAN single point with density of states (4 atoms, 2,601 k-points, 4,400-point k-mesh for the density of states, spin-polarised): 32 s on 16 vCPUs (Intel Xeon).", "Together these used 14 vCPU-minutes."]}}